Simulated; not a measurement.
{"formula": "AgNiF2", "space_group": "R-3m", "property": "optical response and colour of a metal", "method": {"name": "r²SCAN+U+rVV10 (U = 2.4 eV on Ni)", "program": "dft", "known_error": "In our tests on 21 metals, its reflectance near 633 nm missed the measured one by 4 percentage points in the median, but by 19 to 28 in copper, TiN and AuAl₂, and in an earlier test by 38 in VN."}, "notes": ["The spectrum is that of independent particles, without local fields or spin–orbit coupling. The free electrons' damping isn't calculated, but taken as 0.1 eV. The transitions between bands are smeared by 0.1 eV, and their lifetimes, which would smooth peaks and dips, are left out.", "The lowest plasmon is taken as the first energy at which ε₁ rises through zero with an ε₂ under 2, or under 5 if that zero is sharp. The strongest peak of energy loss can lie far higher.", "The remaining notes are on the crystal's structure and ground state.", "r²SCAN+U+rVV10 can choose the wrong magnetic order, or give one to a crystal that really has none."], "caution": "The crystal's structure or ground state is in some doubt; see the notes after the results.", "values": {"unscreened_plasma_energy_of_free_electrons_eV": 4.15, "least_unscreened_plasma_energy_over_polarisations_eV": 0.17, "polarisation_of_plasmon_and_onset": "across c", "lowest_plasmon_eV": 2.68, "interband_onset_eV": 0.54, "width_of_clear_window_above_plasmon_eV": 0.32, "reflectance_percent": {"450 nm": 8, "550 nm": 61, "633 nm": 64, "650 nm": 64}, "permittivity_at_633_nm": {"ε1": -1.4, "ε2": 0.49}, "dip_in_reflectance": {"wavelength_nm": 440, "reflectance_percent": 6}, "interband_ε2": {"0.5 eV": 0.56, "0.75 eV": 3.8, "1 eV": 1.8, "1.25 eV": 0.81, "1.5 eV": 0.47, "2 eV": 0.25, "3 eV": 0.79, "5 eV": 2.5}, "plasmonic_quality_−ε1/ε2_at_633_nm": 2.9, "colour_CIELAB": {"L*": 82, "a*": -14, "b*": 50, "C*": 52}, "sunlight_absorbed_by_an_opaque_piece_percent": 44, "daylight_through_a_10_nm_film_percent": 84, "width_of_hyperbolic_range_eV": 2.33, "absorption_of_a_small_sphere_in_water_um2_per_um3": {"400 to 700 nm": 46, "700 to 1350 nm": 4.5}, "mean_interband_ε2_from_800_to_2500_nm": 1.7}, "structure": {"cell": {"a": 2.943, "c": 24.058}, "sites": [["Ag", "3a", 0, 0, 0], ["Ni", "3b", 0, 0, 0.5], ["F", "6c", 0, 0, 0.1236]], "relaxed_in": "r²SCAN+U+rVV10 (U = 2.4 eV on Ni)", "starting_structure": "a calculated one from the Alexandria database"}, "ground_state": {"method": "r²SCAN+U+rVV10", "program": "dft", "energy_above_hull_meV_per_atom": 293, "magnetic_order": "ferromagnetic", "kind_of_order_is_decided_in_this_method": false}, "notes_on_the_results": {"notes": ["A reflectance is a flat surface's at normal incidence, and the colour is that of its mirror reflection in daylight. They and ε are means over polarisations. The film is free-standing, and the sunlight is AM1.5G. The sphere is far smaller than the wavelength, and a value for a range is a mean over photon energy. The dip is the lowest clear local minimum from 390 to 750 nm, and its place is only rough.", "The crystal is so anisotropic that the film is calculated from the whole tensor of ε, and not from its mean. The film's value is the daylight that passes through flat grains which are much wider than the wavelength, averaged over all their orientations, for unpolarised light that falls face on. A single crystal 10 nm thick would pass 66 to 93%, depending on its orientation. A film whose grains are far smaller than its thickness would pass 80%, by Bruggeman's effective medium. We haven't tested either model of the grains against a measured film, and grains of a size between them can give a value outside both.", "The free electrons' plasma energy is 4.15 eV (5.1 across c and 0.2 along c). The plasmon is given for light polarised across c, where the crystal conducts best. With the transitions between bands, the lowest plasmon lies at 2.68 eV, where that polarisation's ε₁ rises through zero and ε₂, with the free electrons' part, is 0.24. By axis, the lowest plasmons are: 2.68 eV across c and none under 8 eV along c.", "Up to 8 eV, the mean ε₂ of the transitions between bands has local peaks of 3.9 at 0.8 eV and 2.9 at 4.7 eV. For light polarised across c, the ε₂ of the transitions between bands first reaches 1 at 0.54 eV. It stays under 1 from the plasmon up to 3.00 eV, which is a clear window of 0.32 eV.", "At 633 nm, by axis, ε is −3.9 + 0.49i across c and 3.6 + 0.49i along c. Depending on the polarisation, it reflects 91% across c and 10% along c, a contrast of 81 points.", "Between 0.5 and 5 eV, a small sphere of it in water absorbs with its most prominent peak at 2.02 eV, where its cross-section for each volume is 320 μm² per μm³ and ε is −3.5 + 0.44i for the polarisation that absorbs most. The sphere's plasmon needs ε₁ near −3.5 and a small ε₂.", "From 0.3 eV, the lowest energy that is looked at, to 2.63 eV the crystal is hyperbolic: ε₁ is negative for one polarisation and positive for another, and in both larger in size than ε₂. The loss matters least at 2.04 eV, where ε is −3.3 + 0.43i across c and 3.7 + 0.48i along c. Its upper end is set by the negative ε₁, and just beyond it ε is −0.21 + 0.22i across c.", "r²SCAN+U+rVV10 puts the filled d bands of Ag too high, so any transitions from them begin too low, in a true metal by some tenths of an eV. These are the figures of the magnetic order that is given, and can change much with that order. The plasma energy and colour can be far off if the moments are false. Local fields would change ε most for light polarised perpendicular to its layers.", "The remaining notes are on the crystal's structure and ground state.", "The magnetic order is undecided, since the lowest states are too close to rank with confidence.", "The crystal comes out as a metal with its U, which suits insulators: a U favours moments, and an order of charges or orbitals that would open a gap can be missed."]}, "run_times": {"this_property": ["r²SCAN+U+rVV10 single point with independent-particle optics (4 atoms, 6,272 k-points, 52 bands, k·p interpolation between the k-points, spin-polarised): 67 s on 16 vCPUs (Intel Xeon)."]}}